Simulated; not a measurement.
{"step": "CH3CH2I* → CH2CH2I* + H*", "covered_by": "PhEt*, 3 in the cell, or 1.7 a nm²", "abbreviations": {"PhEt": "ethylbenzene, C8H10"}, "face": "Mo(110)", "about": "Part of a network of reactions for the thermal atomic layer deposition of Mo on itself. The slab was cut from the crystal at rev-vdW-DF2's lattice (a = 3.149 Å), and is 6.7 Å thick, with its lowest 50% of atoms held. In rev-vdW-DF2's tests of this slab with Cl, CO and an adatom, a finer k-mesh than the energies' moved an energy of adsorption by up to 0.03 eV (1.5%), a wider cell (where the site was the same) by 0.02 eV (0.8%), and more held layers by 0.02 eV (0.9%), where the percentages are of those energies' mean size. ", "method": "Plane-wave PAW DFT in our DFT code. rev-vdW-DF2 made the structures and vibrations, from starts that learned potentials proposed, and r²SCAN+rVV10, optB88-vdW and RPBE are single points on those structures. optB88-vdW is close kin to rev-vdW-DF2, so their agreement shows little. RPBE has no dispersion, so it binds large fragments too weakly, to the slab and to each other. A star marks what is adsorbed. Energies are electronic, with no zero-point energy unless they say so. PET-MAD ran with D3 dispersion. The slab is Mo100, with its lowest 50 atoms held, in a cell of 1.75 nm² by 25 Å, with a dipole correction. Its k-mesh is 2×2 shifted for structures and 3×3 for energies, which are extrapolated from a Gaussian smearing of 0.2 eV. Each energy had a search for lower electronic states. rev-vdW-DF2's also tested for a magnet, and the other methods have spin only where it found one. In a bond or a structure the slab's atoms are marked (s) and the layer's (l), and z is from the slab's highest atom under the layer alone. Atoms count as bonded within 1.22 times the sum of their covalent radii plus 0.1 Å, and hollows of different stacking aren't told apart. Wavenumbers are with the slab held still, so by the reduced mass the stretch of a bond to one of its atoms is too low, by up to about half where that atom is much the lighter. The layer is held still too, so the stretch of a heavy atom's bond to one of its light atoms can be several times too low. The layer's copies are spectators, and whatever the equation names is added to them. Every structure has that same count, which stay whole on the slab but are arranged anew, and its energy is taken against the layer alone, as its own search arranged it, which needn't be the lowest way. What is added can squeeze the spectators into the rest of a small cell, which can cost more than on a wide face at this coverage. Only a metal atom that is added, bare or in a complex, may bond to spectators, and not if one of its ligands is their like. Any other bond to one counts as another species, and so as another step. Whether such a layer would form, or last at a process's temperature, isn't tested here. Each reactant and product is at its lowest found, in a cell of its own with the whole layer.", "the_layer_alone_in_rev-vdW-DF2": {"copies_by_their_bonds": {"C to 1 Mo (×3); C to 2 Mo (×2); C to 3 Mo": 3}}, "search": "The learned potential PET-MAD began 18 scans and 40 guesses with the bonds half made, tried tops in 64 further arrangements of the spectators, and refined the lowest. DFT tried 4 of its lowest paths, and a lower one may exist. Moves between sites, of the spectators too, are taken to be faster than the step.", "known_errors": ["Against 15 barriers of small molecules on Ru, Rh, Ir and NiAl, derived from measurements (three are those of functionals that match molecular beams, one of them RPBE), the mean absolute error was 0.41 eV (46% of the mean size) in rev-vdW-DF2, 0.50 (55%) in r²SCAN+rVV10, 0.35 (39%) in optB88-vdW and 0.16 (18%) in RPBE. On average rev-vdW-DF2 put the 7 from the gas 0.56 eV (77%) too low, the 5 splittings on the surface 0.29 eV (31%) too low and the 3 recombinations 0.28 eV (22%) too high. In rev-vdW-DF2, 29 differences between them of over 0.2 eV (0.87 on average) were 58% off, and 86% had the right sign. So rev-vdW-DF2 missed our pass mark (0.2 eV and 25%, with differences under 50% off and 85% right in sign). RPBE met it. Trends between faces are barely tested. No measured case had a halogen, a precursor or a large ligand, or was on Mo or a silicide.", "That check is of clean faces. Among spectators only two values were checked, water's binding among O on Ru and CO's barrier to burning among O on Rh (with 0.44 of a layer, against the measured 0.5), and the mean absolute error was 0.18 eV (20% of the mean size) in rev-vdW-DF2, 0.33 (37%) in r²SCAN+rVV10, 0.18 (21%) in optB88-vdW and 0.27 (30%) in RPBE. These are too few for a pass.", "A lower arrangement may exist. A fragment that is no step's reactant has seldom had such a start.", "Of 161 random states and tops on covered faces, a search twice as long from another seed found one lower by over 0.1 eV for 29 (18%), by 1.12 eV at most, and only a higher one for 25. It found one for 1 of the 2 that had none.", "In 14 random cases with no spin in the narrower cells, VASP's r²SCAN+rVV10 gave the saddles' heights over their two ends within 0.008 eV of this program's on average (1.0% of their mean size), and 0.04 eV at worst."], "outcome": "The top is a saddle that was converged on DFT's forces, with a negative curvature along its mode. DFT relaxations from its two sides gave the structures before and after it. Those could stop at 0.05 eV/Å, so either may be a shelf and no true minimum. The saddle's mode hardly changes the reacting C–H distance, so it's mainly another motion, such as a turn, a slide or an approach to the slab.", "top_above_the_reactants_eV": {"covered": {"rev-vdW-DF2": 0.26, "r²SCAN+rVV10": 0.24, "optB88-vdW": 0.28, "RPBE": 0.63, "range": "0.39 eV, 111% of their mean size (0.04 eV without RPBE)"}}, "top_above_the_free_molecule_eV": {"covered": {"rev-vdW-DF2": -1.03, "r²SCAN+rVV10": -1.15, "optB88-vdW": -1.06, "RPBE": 0.39, "range": "1.54 eV, 170% of their mean size (0.12 eV without RPBE)", "signs": "differ, but only by RPBE's"}}, "rates": {"about": "By transition-state theory, at kT/h over the highest in free energy of the top and the two sides, with no tunnelling, diffusion or count of equivalent paths. Where two fragments meet, a constant is per site, and is to be multiplied by both coverages. The adsorbate's atoms vibrate harmonically on a rigid slab, with imaginary modes and those under 50 cm⁻¹ raised to that, which understates the entropy of what is loosely bound. They leave out the layer's own vibrations and the entropy of its arrangements. The products apart have no energy here, so no rise to them is counted.", "°C": [200, 300, 400], "forward": {"rev-vdW-DF2_zero_point_change_to_the_top_eV": -0.08, "rev-vdW-DF2_prefactor_over_the_top_at_300_°C_per_s": "1.6e+12", "log10_rate_constant_per_s": {"rev-vdW-DF2": [10.3, 10.7, 10.9], "r²SCAN+rVV10": [10.5, 10.8, 11.0], "optB88-vdW": [10.1, 10.5, 10.8], "RPBE": [6.4, 7.4, 8.2], "range": [4.1, 3.4, 2.8], "range_without_RPBE": [0.4, 0.3, 0.2]}}, "from_the_gas": {"about": "Of an ideal gas that is trapped at every collision, and then either leaves or takes this step, on 15 sites a nm². It assumes a free way to where the path begins, which may be a ready hole in the layer, so the real chance may be orders of magnitude lower.", "collisions_per_site_and_s_at_10_Pa": [6500.0, 5900.0, 5400.0], "log10_chance_per_collision_if_the_way_in_is_free": {"rev-vdW-DF2": [0.0, 0.0, 0.0], "r²SCAN+rVV10": [0.0, 0.0, 0.0], "optB88-vdW": [0.0, 0.0, 0.0], "RPBE": [-7.6, -6.9, -6.3], "range": [7.6, 6.9, 6.3], "range_without_RPBE": [0.0, 0.0, 0.0]}}}, "in_rev-vdW-DF2": {"apart": {"CH3CH2I*": "I to 2 Mo", "H*": "H to 3 Mo"}, "along_the_path": {"before": {"eV_against_the_top_on_the_structures_mesh": -0.05, "parting_C1–H3_Å": 1.11, "bonded": "I to 3 Mo"}, "top": {"eV_against_the_top_on_the_structures_mesh": 0.0, "parting_C1–H3_Å": 1.18, "bonded": "I to 3 Mo"}, "after": {"eV_against_the_top_on_the_structures_mesh": -1.17, "parting_C1–H3_Å": 3.53, "bonded": "H to 3 Mo; I to 3 Mo"}}, "at_the_top": {"bonds_to_the_slab_Å": {"I8–Mo(s)": [2.78, 2.83, 3.06]}, "own_bonds_Å": {"C1–H2": 1.1, "C1–H3": 1.18, "C1–H4": 1.1, "C1–C5": 1.46, "C5–H6": 1.09, "C5–H7": 1.09}, "bader_charge_e": -0.47, "bader_charges_e": {"C1": -0.03, "H2": 0.01, "H3": -0.06, "H4": -0.0, "C5": -0.13, "H6": 0.01, "H7": 0.01, "I8": -0.29}, "work_function_eV": {"the_layer_alone": 3.58, "with_it": 3.51}, "wavenumbers_cm-1": "42i 53 65 72 111 121 140 274 349 568 731 843 962 1070 1157 1232 1374 1411 1421 2029 2910 2986 3038 3124", "to_the_nearest_spectators_Å": ["H2–H(l) 2.32", "H6–H(l) 2.65", "I8–H(l) 3.00"], "structure_Å": "C1 0.00 0.00 2.89; H2 -0.88 -0.41 3.40; H3 -0.49 0.44 1.91; H4 0.65 -0.82 2.54; C5 0.71 1.01 3.67; H6 1.80 1.00 3.67; H7 0.25 1.41 4.57; I8 0.53 3.23 2.21; Mo(s) -0.82 2.50 -0.11; Mo(s) 1.98 2.46 -0.10; Mo(s) 1.04 5.08 -0.18; H(l) -2.85 -1.23 2.48; H(l) 4.03 1.65 2.38; H(l) 1.09 6.08 2.93"}}, "notes": ["CH2CH2I* has no energy on this layer, as no state was found in which both stay whole, with no bond between them that would count as another species.", "Some of the clean face's values are from a cell of another width.", "The clean face's top is no saddle.", "Past the top further bonds part, to give C2H4* + H* + I*, so the path doesn't end at the equation's products.", "Where a top lies below the reactants or the products, the barrier is only the rise to the higher of those."], "doubts": ["The barrier to getting through the layer from the gas has no estimate here, and may be what limits this step."], "run_times": ["a search for a fragment's layers with the learned potential PET-MAD (226 atoms): 3,383 s on 16 vCPUs (AMD EPYC).", "anneals by molecular dynamics, and relaxations with a learned potential, and not DFT (154 atoms): 136 s on one shared H100.", "relaxations with a learned potential, and not DFT (154 atoms): 2 s on one shared H100.", "rev-vdW-DF2 relaxation of a slab in our DFT code, 5 runs (154 atoms): 256 to 524 s each on 16 vCPUs (AMD EPYC).", "a run of our DFT code that needed more memory, 2 runs (154 to 162 atoms): 186 to 1,002 s each on 16 vCPUs (AMD EPYC, Intel Xeon).", "rev-vdW-DF2 single point on a slab in our DFT code, with a search for lower electronic states, 2 runs (154 to 162 atoms): 259 to 289 s each on 32 vCPUs (AMD EPYC).", "a search for a fragment's poses with the learned potential PET-MAD (108 atoms): 541 s on 16 vCPUs (AMD EPYC).", "a search for a step's saddles with the learned potential PET-MAD, 2 runs (108 to 162 atoms): 1,198 to 3,445 s each on 16 vCPUs (AMD EPYC).", "a search for a fragment's poses among spectators with the learned potential PET-MAD (162 atoms): 576 s on 16 vCPUs (AMD EPYC).", "rev-vdW-DF2 search for a saddle and its ends in our DFT code, with the learned potential PET-MAD choosing the steps (162 atoms): 6,989 s on 16 vCPUs (AMD EPYC).", "rev-vdW-DF2 single point on a slab in our DFT code, with a search for lower electronic states, 2 runs (154 atoms): 61 to 548 s each on 16 vCPUs (AMD EPYC).", "r²SCAN+rVV10 single point on a slab in our DFT code, with a search for lower electronic states, 2 runs (154 to 162 atoms): 332 to 398 s each on 16 vCPUs (AMD EPYC).", "optB88-vdW single point on a slab in our DFT code, with a search for lower electronic states, 2 runs (154 to 162 atoms): 117 to 557 s each on 16 vCPUs (AMD EPYC, Intel Xeon).", "RPBE single point on a slab in our DFT code, with a search for lower electronic states, 2 runs (154 to 162 atoms): 88 to 125 s each on 16 vCPUs (AMD EPYC, Intel Xeon).", "rev-vdW-DF2 force constants of an adsorbate by finite differences in our DFT code, 2 runs (162 atoms): 963 to 2,497 s each on 16 vCPUs (AMD EPYC, Intel Xeon)."]}